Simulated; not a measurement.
{"formula": "Rb2VOF5", "space_group": "I4mm", "property": "electric field gradients and quadrupole couplings", "method": {"name": "r²SCAN", "program": "dft", "known_error": "In our tests on 74 crystals, 83 quadrupole couplings of various elements lay typically 10% from the measured ones, and within 25% four times in five, though small ones can be far off."}, "notes": ["The gradients are for atoms at rest. Vzz is the tensor's principal value of largest size. A coupling is the size of eQVzz/h, for the isotope's tabulated quadrupole moment Q (Stone, IAEA, INDC(NDS)-0833, 2021). A site's number counts its element's sites in the structure's order.", "The remaining notes are on the crystal's structure and ground state.", "In a chromate or an alkali metal's vanadate, the gap in r²SCAN can be too wide, as four were by 15 to 23% in our tests."], "structure": {"cell": {"a": 5.95, "c": 8.766}, "sites": [["Rb", "4b", 0, 0.5, 0], ["V", "2a", 0, 0, 0.2395], ["O", "2a", 0, 0, 0.0555], ["F", "2a", 0, 0, 0.4647], ["F", "8c", 0.2171, 0.2171, 0.2604]], "relaxed_in": "r²SCAN", "starting_structure": "a calculated one from the Alexandria database"}, "values": {"sites": {"Rb": {"Vzz_1e21_V_per_m2": -1.83, "asymmetry": 0.12, "isotope": "87Rb", "quadrupole_coupling_size_MHz": 5.91, "highest_NQR_line_MHz": 2.96}, "V": {"Vzz_1e21_V_per_m2": -9.11, "asymmetry": 0.0, "Vzz_axis": "along c (towards a neighbouring O)", "isotope": "51V", "quadrupole_coupling_size_MHz": 11.5, "highest_NQR_line_MHz": 2.45}, "O": {"Vzz_1e21_V_per_m2": -3.7, "asymmetry": 0.0, "isotope": "17O", "quadrupole_coupling_size_MHz": 2.29, "highest_NQR_line_MHz": 0.688}, "F1": {"Vzz_1e21_V_per_m2": 3.84, "asymmetry": 0.0}, "F2": {"Vzz_1e21_V_per_m2": 7.2, "asymmetry": 0.63}}}, "ground_state": {"method": "r²SCAN", "program": "dft", "energy_above_hull_meV_per_atom": 0, "magnetic_order": "none"}, "notes_on_the_results": {"notes": ["By Löwdin's projections, V's d orbitals hold 3.04 electrons, and dxy + dx²−y² − (dxz + dyz)/2 − dz² is −0.37, with z along the axis of Vzz. These counts move charge from anions to cations, so they compare only between sites with like neighbours, and to about 0.03 electron. A positive imbalance makes Vzz more positive, but uneven p orbitals, which aren't counted, often outweigh it."]}, "run_times": {"this_property": ["r²SCAN single point with electric field gradients (9 atoms, 245 k-points): 6 s on 4 vCPUs (Intel Xeon).", "r²SCAN single point (9 atoms, 245 k-points): 5 s on 4 vCPUs (AMD EPYC).", "Together these used 44 vCPU-seconds."]}}